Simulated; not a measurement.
{"material": "amorphous SiO₂/largely crystalline HfO₂ with an oxide layer of 50% Ac and 50% Tl, at 3.6×10¹⁴ cations/cm²", "family": "thinner and thicker dipole layers between amorphous silica and largely crystalline hafnia", "design": {"dopant": "Ac", "codopant": "Tl", "share": 50, "cations": 4}, "added_cations_1e14_per_cm2": {"Ac": 1.81, "Tl": 1.81}, "method": "Learned potentials made this structure. NEP89 quenched the two films, and PET-MAD relaxed them, and then, with every mass set to 25 u, melted the middle of the stack at 5000 K, held it at 3200 K for 4.5 ps, cooled it to 1400 K in 9 ps and then to 100 K, and relaxed it. r²SCAN at 500 eV (PAW, Γ point, dipole correction) then relaxed it for up to 12 steps, towards 0.12 eV/Å. Atoms tagged 0 stayed where the potentials put them, and those tagged 2 moved as one body. The undoped stacks' and crystalline oxides' values were calculated beforehand in the DFT code, with the same PAW files. A threshold shift is the vacuum step of a blank, which is the same stack with a layer of HfO₂, less this stack's. The blank's layer has as many cations as this one. What HSE06 adds to the blank is taken from a blank with eight. No cell was tested for whether bonds still join the silica to the hafnia.", "check_against_measurements": "At this dose the method failed its check. With La, Al and Y, mean shifts from the blank were 0.165 V off, where predicting no shift gives 0.166, though the three came out in the measured order. From the stack with no layer, which wasn't the check's zero, they were 0.05 V off. The measured values were interpolated or scaled from other doses, and the other elements and quantities are unchecked at this one. No measured shift was compared for Ac. No measured shift was compared for Tl.", "limits": "There is no silicon channel, gate metal or fixed charge, and the layer was put at the interface by hand. The potentials have no explicit long-range electrostatics. PET-MAD's energies favour large dipoles more than r²SCAN's do, so it probably exaggerates differences between layers. The slab's free faces can set its gap. The melt's height is fixed by an assumed volume for each oxide, which the added thickness mostly repeats.", "note": "This is one small glass. Its step scatters from glass to glass by 0.6 to 1.2 V, depending on the layer, so only the mean of many is a prediction. A state's shares are as the DFT code divides it among the atoms, and another division would give other shares.", "zero_of_the_shifts": "The blank only adds HfO₂ to HfO₂, which should shift nothing, yet its vacuum step lies 0.21 ± 0.05 V from that of the stack with no layer, for an unknown cause. So the zero of these shifts is unsure by about that much, and those from the blank were mostly more negative than the measured ones.", "threshold_shift_of_all_cells_V": {"mean": -0.551, "standard_error": 0.073, "cells": 127, "mean_from_the_stack_with_no_layer": -0.332}, "r2SCAN": {"vacuum_step_hafnia_less_silica_eV": 0.341, "slab_gap_eV": 4.295, "highest_filled_state_shares": {"Si": 0.0, "O": 0.94, "Hf": 0.05, "Ac": 0.0, "Tl": 0.01}, "lowest_empty_state_shares": {"Si": 0.01, "O": 0.44, "Hf": 0.29, "Ac": 0.05, "Tl": 0.21}, "threshold_shift_V": -0.84, "largest_force_left_eV_per_angstrom": 0.068, "dopants": {"Ac": {"effective_coordination_number": 5.12, "oxygen_bond_angstrom": 2.504, "share_of_its_oxygens_on_Si": 0.45, "share_of_its_oxygens_on_Hf": 0.55}, "Tl": {"effective_coordination_number": 5.68, "oxygen_bond_angstrom": 2.892, "share_of_its_oxygens_on_Si": 0.54, "share_of_its_oxygens_on_Hf": 0.77}}, "Si_O_Si_bridges": 44, "oxygens_on_one_Si": 8, "O_O_bonds": 0}, "structure_from_the_learned_potentials": {"cell_angstrom": [10.5, 10.5, 29.0], "elements": "Si O O Si Si Si Si O O Si Si O Si O O O O O O Si O O Si O O O O Si O Si O Si O O O O O O Si O O O Si O Si O Si Si O Si O Si Si O O Si O O O O O O O Si O Si O O O O O O O O O O Hf O O O O O O Hf Hf O Hf Hf Hf Hf O Hf O O Hf Hf Hf O O O O O O Hf Hf O O O O O O O Hf O O Hf O O O O O Hf O Hf O O O O O O O Hf O Hf O Hf Hf O O O Hf O Hf Hf O Ac Ac Tl Tl O O O", "tags": "11100111110010101000110110011010100010101011100001110010100110110111010111121121121111111211121121112122112111212211122121112212122112112111221111111111", "positions_angstrom": [[0.043, 0.218, 11.11], [4.052, 4.477, 10.568], [9.579, 7.806, 13.992], [3.596, 3.694, 6.602], [5.059, 10.08, 8.422], [8.1, 7.138, 13.793], [5.621, 2.367, 13.737], [9.763, 1.533, 11.678], [6.416, 1.261, 12.916], [0.374, 8.549, 13.42], [6.963, 6.134, 8.189], [6.933, 4.547, 8.48], [2.455, 6.736, 11.907], [4.485, 0.013, 5.212], [5.767, 5.864, 11.896], [4.47, 0.942, 7.726], [1.06, 9.33, 14.655], [0.477, 1.61, 7.869], [4.698, 9.013, 7.274], [1.615, 8.083, 7.061], [4.853, 3.518, 12.884], [10.161, 5.775, 9.333], [4.222, 6.594, 6.555], [0.167, 4.051, 11.345], [8.168, 3.533, 10.699], [10.227, 4.294, 7.211], [6.672, 10.283, 8.588], [4.42, 9.128, 11.238], [1.621, 0.29, 10.909], [5.058, 1.201, 6.209], [9.09, 3.444, 13.213], [3.952, 9.093, 5.81], [9.912, 10.385, 9.675], [4.401, 7.62, 5.274], [2.312, 8.982, 5.852], [0.42, 6.954, 6.988], [2.31, 5.552, 17.004], [8.428, 6.353, 7.487], [4.282, 3.171, 9.644], [5.656, 6.439, 7.297], [3.426, 7.881, 11.363], [4.059, 3.789, 8.15], [2.868, 1.099, 11.589], [3.436, 1.972, 10.337], [7.243, 3.256, 9.394], [4.502, 2.638, 5.758], [7.608, 0.792, 7.69], [0.862, 3.185, 7.686], [8.03, 2.126, 8.561], [6.632, 7.076, 11.245], [3.918, 10.402, 12.111], [0.769, 4.894, 10.12], [9.959, 5.845, 7.727], [2.048, 3.235, 6.586], [1.344, 7.441, 12.811], [10.395, 0.1, 8.123], [6.863, 6.908, 9.645], [1.39, 3.783, 9.113], [3.802, 5.15, 5.954], [4.313, 9.668, 9.74], [4.65, 1.699, 14.884], [8.996, 0.065, 7.26], [2.326, 1.873, 12.863], [4.528, 4.842, 12.052], [0.916, 9.347, 7.862], [9.383, 3.135, 11.689], [5.813, 2.664, 9.829], [5.903, 8.534, 11.537], [6.688, 1.162, 6.374], [1.794, 5.991, 10.661], [2.917, 7.122, 7.47], [7.982, 7.061, 12.138], [1.519, 0.941, 19.63], [3.921, 2.773, 19.473], [0.726, 0.596, 16.876], [6.789, 0.363, 23.788], [8.571, 3.832, 15.047], [7.864, 3.064, 16.923], [8.719, 6.139, 22.148], [1.448, 3.832, 19.107], [2.734, 2.226, 16.912], [9.983, 4.099, 21.407], [9.442, 1.702, 15.195], [5.931, 10.287, 19.05], [0.322, 5.462, 17.532], [6.626, 3.172, 14.76], [2.738, 0.544, 18.084], [8.025, 3.559, 18.792], [0.299, 2.481, 20.328], [5.317, 5.939, 22.658], [9.127, 7.622, 19.99], [5.587, 2.525, 20.72], [3.936, 0.041, 19.775], [3.63, 9.53, 22.616], [5.89, 6.304, 18.947], [10.401, 6.032, 20.741], [7.656, 7.717, 21.442], [6.403, 4.301, 19.531], [3.449, 7.883, 20.216], [7.448, 6.502, 17.751], [6.701, 4.94, 23.632], [7.176, 0.721, 16.001], [0.421, 7.64, 21.912], [5.549, 9.982, 22.598], [2.928, 7.216, 18.465], [6.626, 8.329, 19.546], [7.463, 2.806, 21.699], [6.208, 6.314, 20.944], [9.44, 4.96, 18.959], [1.004, 6.722, 19.027], [2.041, 2.602, 21.533], [2.43, 9.062, 17.522], [2.793, 0.674, 21.361], [6.115, 8.01, 22.768], [4.768, 0.402, 17.392], [8.496, 8.219, 18.097], [3.866, 5.423, 19.187], [6.434, 0.395, 20.981], [4.675, 4.226, 21.635], [5.073, 3.945, 16.962], [3.563, 6.67, 23.16], [2.924, 4.203, 20.726], [8.054, 5.72, 14.562], [0.552, 9.065, 16.656], [8.598, 9.396, 22.06], [9.942, 0.931, 21.503], [6.421, 1.846, 18.842], [8.954, 2.526, 23.738], [9.108, 9.499, 16.293], [1.89, 5.765, 21.126], [4.51, 1.416, 22.185], [8.996, 0.895, 17.093], [10.258, 9.616, 12.308], [8.231, 1.055, 22.619], [10.089, 7.224, 16.91], [10.264, 9.429, 20.797], [8.355, 4.182, 22.833], [9.391, 2.025, 18.897], [10.375, 4.194, 15.981], [7.78, 10.136, 18.285], [2.513, 7.798, 21.916], [1.508, 9.729, 21.664], [5.827, 2.081, 16.583], [3.316, 3.942, 17.798], [3.307, 5.656, 12.78], [8.051, 10.441, 13.924], [1.297, 2.193, 14.924], [5.337, 6.087, 15.379], [4.532, 9.565, 15.037], [4.744, 7.336, 17.625], [7.045, 8.228, 14.327], [10.266, 9.378, 18.705]]}, "structure_after_r2SCAN": {"cell_angstrom": [10.5, 10.5, 29.0], "elements": "Si O O Si Si Si Si O O Si Si O Si O O O O O O Si O O Si O O O O Si O Si O Si O O O O O O Si O O O Si O Si O Si Si O Si O Si Si O O Si O O O O O O O Si O Si O O O O O O O O O O Hf O O O O O O Hf Hf O Hf Hf Hf Hf O Hf O O Hf Hf Hf O O O O O O Hf Hf O O O O O O O Hf O O Hf O O O O O Hf O Hf O O O O O O O Hf O Hf O Hf Hf O O O Hf O Hf Hf O Ac Ac Tl Tl O O O", "tags": "11100111110010101000110110011010100010101011100001110010100110110111010111121121121111111211121121112122112111212211122121112212122112112111221111111111", "positions_angstrom": [[0.055, 0.348, 11.117], [4.198, 4.672, 10.496], [9.537, 8.106, 14.046], [3.596, 3.694, 6.602], [5.059, 10.08, 8.422], [8.065, 7.458, 13.764], [5.632, 2.652, 13.812], [9.713, 1.632, 11.691], [6.384, 1.454, 13.088], [0.405, 8.69, 13.461], [6.963, 6.134, 8.189], [6.933, 4.547, 8.48], [2.402, 6.842, 11.919], [4.485, 0.013, 5.212], [5.803, 6.065, 11.937], [4.47, 0.942, 7.726], [1.143, 9.444, 14.685], [0.477, 1.61, 7.869], [4.698, 9.013, 7.274], [1.615, 8.083, 7.061], [4.9, 3.698, 12.817], [10.18, 5.792, 9.325], [4.222, 6.594, 6.555], [0.192, 4.103, 11.353], [8.188, 3.608, 10.671], [10.227, 4.294, 7.211], [6.672, 10.283, 8.588], [4.357, 9.254, 11.227], [1.616, 0.527, 10.878], [5.058, 1.201, 6.209], [9.032, 3.633, 13.205], [3.952, 9.093, 5.81], [9.935, 10.432, 9.689], [4.401, 7.62, 5.274], [2.312, 8.982, 5.852], [0.42, 6.954, 6.988], [2.359, 6.065, 17.083], [8.428, 6.353, 7.487], [4.326, 3.282, 9.674], [5.656, 6.439, 7.297], [3.318, 8.046, 11.408], [4.059, 3.789, 8.15], [2.855, 1.269, 11.646], [3.436, 2.177, 10.428], [7.256, 3.266, 9.398], [4.502, 2.638, 5.758], [7.608, 0.792, 7.69], [0.862, 3.185, 7.686], [8.03, 2.126, 8.561], [6.649, 7.243, 11.213], [3.905, 10.548, 12.09], [0.795, 4.925, 10.117], [9.959, 5.845, 7.727], [2.048, 3.235, 6.586], [1.257, 7.469, 12.851], [10.395, 0.1, 8.123], [6.878, 6.951, 9.624], [1.39, 3.783, 9.113], [3.802, 5.15, 5.954], [4.233, 9.727, 9.705], [4.611, 2.138, 14.993], [8.996, 0.065, 7.26], [2.316, 2.005, 12.941], [4.578, 5.031, 12.017], [0.916, 9.347, 7.862], [9.369, 3.246, 11.713], [5.826, 2.682, 9.835], [5.849, 8.661, 11.433], [6.688, 1.162, 6.374], [1.803, 6.047, 10.659], [2.917, 7.122, 7.47], [7.997, 7.323, 12.105], [1.546, 1.534, 19.693], [3.948, 3.353, 19.593], [0.873, 1.041, 16.864], [6.812, 0.954, 23.866], [8.596, 4.188, 15.06], [7.862, 3.616, 16.948], [8.742, 6.73, 22.226], [1.467, 4.417, 19.175], [2.793, 2.76, 17.06], [10.006, 4.69, 21.484], [9.534, 2.188, 15.33], [5.962, 10.834, 19.141], [0.365, 5.94, 17.597], [6.638, 3.526, 14.771], [2.757, 1.044, 18.16], [8.027, 4.121, 18.809], [0.315, 3.072, 20.395], [5.339, 6.53, 22.735], [9.154, 8.205, 20.066], [5.613, 3.113, 20.799], [3.963, 0.613, 19.861], [3.652, 10.122, 22.694], [5.913, 6.879, 19.049], [10.423, 6.618, 20.822], [7.678, 8.308, 21.519], [6.42, 4.861, 19.584], [3.485, 8.433, 20.296], [7.477, 7.044, 17.863], [6.724, 5.532, 23.709], [7.243, 1.216, 16.123], [0.444, 8.231, 21.99], [5.572, 10.573, 22.675], [2.948, 7.733, 18.554], [6.611, 8.891, 19.664], [7.486, 3.397, 21.776], [6.271, 6.861, 21.04], [9.466, 5.482, 19.016], [1.02, 7.256, 19.082], [2.064, 3.194, 21.61], [2.469, 9.545, 17.608], [2.816, 1.265, 21.438], [6.137, 8.601, 22.846], [4.797, 0.882, 17.474], [8.562, 8.739, 18.157], [3.904, 5.972, 19.283], [6.457, 0.986, 21.058], [4.698, 4.817, 21.712], [5.112, 4.447, 17.003], [3.585, 7.262, 23.237], [2.946, 4.79, 20.833], [7.995, 6.041, 14.526], [0.635, 9.516, 16.681], [8.62, 9.988, 22.137], [9.964, 1.522, 21.581], [6.45, 2.394, 18.895], [8.976, 3.118, 23.815], [9.19, 9.999, 16.352], [1.912, 6.356, 21.203], [4.532, 2.008, 22.262], [9.063, 1.379, 17.201], [10.356, 9.754, 12.319], [8.254, 1.646, 22.696], [10.123, 7.725, 17.005], [10.287, 10.022, 20.876], [8.378, 4.773, 22.91], [9.413, 2.593, 18.947], [10.375, 4.733, 15.998], [7.81, 10.634, 18.354], [2.535, 8.389, 21.993], [1.53, 10.32, 21.742], [5.854, 2.559, 16.649], [3.387, 4.481, 17.904], [3.314, 5.778, 12.746], [8.169, 10.794, 14.05], [1.417, 2.72, 15.025], [5.316, 6.553, 15.415], [4.554, 9.98, 15.132], [4.763, 7.853, 17.686], [7.032, 8.58, 14.268], [10.301, 9.969, 18.758]]}, "run_times": ["melt and quench of 2 cells with the learned potential PET-MAD, 64 runs (152 atoms): 2,760 to 8,044 s each on 4 vCPUs (AMD EPYC).", "r²SCAN relaxation, 127 runs (152 atoms): 263 to 1,882 s each on 16 vCPUs (AMD EPYC, Intel Xeon).", "HSE06 single point, 4 runs (152 atoms): 665 to 1,235 s each on 16 vCPUs (AMD EPYC, Intel Xeon)."]}